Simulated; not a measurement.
{"formula": "LaPtAs", "space_group": "I4_1md", "property": "optical response and colour of a metal", "method": {"name": "r²SCAN", "program": "dft", "known_error": "In our tests on 21 metals, its reflectance near 633 nm missed the measured one by 4 percentage points in the median, but by 19 to 28 in copper, TiN and AuAl₂, and in an earlier test by 38 in VN."}, "notes": ["The spectrum is that of independent particles, without local fields or spin–orbit coupling. The free electrons' damping isn't calculated, but taken as 0.1 eV. The transitions between bands are smeared by 0.1 eV, and their lifetimes, which would smooth peaks and dips, are left out.", "A reflectance is a flat surface's at normal incidence, and the colour is that of its mirror reflection in daylight. They and ε are means over polarisations. The film is free-standing and has that mean ε, and the sunlight is AM1.5G. The sphere is far smaller than the wavelength, and a value for a range is a mean over photon energy.", "r²SCAN misplaces the f levels of La, so the transitions from or to them are unreliable.", "The lowest plasmon is taken as the first energy at which ε₁ rises through zero with an ε₂ under 2, or under 5 if that zero is sharp. The strongest peak of energy loss can lie far higher. Over 8 eV ε₁ often grazes zero, so the plasmon can be many eV wide, and another zero could have counted. Its energy hasn't been tested against measurement."], "caution": "The crystal's structure or ground state is in some doubt; see the notes after the results.", "structure": {"cell": {"a": 4.242, "c": 15.16}, "sites": [["La", "4a", 0, 0, 0], ["Pt", "4a", 0, 0, 0.417], ["As", "4a", 0, 0, 0.5828]], "relaxed_in": "r²SCAN", "starting_structure": "a calculated one from the Alexandria database"}, "values": {"unscreened_plasma_energy_of_free_electrons_eV": 2.43, "least_unscreened_plasma_energy_over_polarisations_eV": 1.65, "polarisation_of_plasmon_and_onset": "across c", "lowest_plasmon_eV": 13.37, "interband_onset_eV": null, "reflectance_percent": {"450 nm": 38, "550 nm": 42, "633 nm": 40, "650 nm": 39}, "permittivity_at_633_nm": {"ε1": 7.6, "ε2": 13}, "interband_ε2": {"0.5 eV": 12, "0.75 eV": 9.1, "1 eV": 14, "1.25 eV": 20, "1.5 eV": 23, "2 eV": 13, "3 eV": 13, "5 eV": 9.0}, "colour_CIELAB": {"L*": 70, "a*": -3, "b*": 3, "C*": 4}, "sunlight_absorbed_by_an_opaque_piece_percent": 56, "daylight_through_a_10_nm_film_percent": 32, "width_of_hyperbolic_range_eV": 0.0, "absorption_of_a_small_sphere_in_water_um2_per_um3": {"400 to 700 nm": 13, "700 to 1350 nm": 5.1}, "mean_interband_ε2_from_800_to_2500_nm": 15}, "ground_state": {"method": "r²SCAN", "program": "dft", "energy_above_hull_meV_per_atom": 26, "magnetic_order": "none"}, "notes_on_the_results": {"notes": ["The free electrons' plasma energy is 2.43 eV (2.7 across c and 1.6 along c). The plasmon is given for light polarised across c, where the crystal conducts best. That polarisation's ε₁ first rises through zero at 0.64 eV, but with an ε₂ of 12 that is too damped to count as a plasmon. The lowest zero that is sharp, or has little loss, is the plasmon at 13.37 eV.", "Up to 8 eV, the mean ε₂ of the transitions between bands has local peaks of 22 at 1.4 eV and 13 at 3.2 eV. For light polarised across c, the ε₂ of the transitions between bands is already over 1 at 0.3 eV, the lowest energy that is looked at, so no onset is given. A clear window, in which it stays under 1 just above the plasmon, is looked for only where the plasmon lies under 5 eV.", "At 633 nm, by axis, ε is 6.8 + 9.6i across c and 9.1 + 19i along c. Depending on the polarisation, it reflects 35% across c and 48% along c, a contrast of 13 points.", "The absorption of a small sphere of it in water has no strong, clear peak between 0.5 and 5 eV, but rises to 48 μm² per μm³ by 5 eV. The sphere's plasmon needs ε₁ near −3.5 and a small ε₂.", "From 5.18 eV to 6.27 eV, ε₁ is negative for one polarisation and positive for another, and that is the widest of several such stretches. But to count as hyperbolic it has to be larger in size than ε₂ in both, and no such range is 0.05 eV wide. Within that stretch it comes nearest at 6.08 eV, where ε is 0.68 + 6.6i across c and −1.3 + 6.2i along c.", "The remaining notes are on the crystal's structure and ground state.", "The crystal lies 26 meV per atom above another structure of this formula, one built by analogy with a form of SmPtAs, in space group P6_3/mmc."]}, "run_times": {"this_property": ["r²SCAN single point with independent-particle optics (6 atoms, 400 k-points, 200-point k-mesh for the optics, 119 bands, k·p interpolation between the k-points): 61 s on 4 vCPUs (Intel Xeon)."]}}